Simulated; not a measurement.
{"formula": "SrClF", "space_group": "P4/nmm", "property": "point defect", "of": {"defect": "Tb on Sr's site"}, "method": {"name": "HSE06 supercell at one k-point, with the atoms held where r²SCAN left them after a search in PBEsol, and corrected for its size, with the 4f electrons of Tb held in the core, as many as Tb³⁺ has", "program": "VASP 6.6.1, with our DFT code for the band gap and the permittivities, and pydefect 0.10.1 for the correction", "known_error": "This sort of defect wasn't checked systematically, but donors' levels deeper than 0.1 eV were 0.3 eV from measured ones on average, and anion vacancies' 0.5 eV; any level at which the 4f shell of Tb gains or loses an electron is missing, and so is any charge that needs one."}, "notes": ["Charges from +1 to −1 were calculated, in a supercell of 48 atoms whose images lie 10.8 Å apart. There, at one mean-value k-point, away from Γ, VASP relaxed ten defect structures with PBEsol, and then, with r²SCAN, the best at each charge that the defect held. A relaxation stops, often at its first step in the second functional, once it is predicted to gain under 4 meV more in the first or 8 meV in the second, and that gain is counted. One that runs out of steps may have up to 50 meV left. The size correction (after Kumagai and Oba) uses a static permittivity of 8.1.", "The 4f electrons of Tb are held in the core, so any band edge, level or trapping that they would bring is left out.", "Only the nearest neighbours are listed, so longer bonds may be left out.", "The remaining notes are on the crystal's structure and ground state.", "The gap of a halide in r²SCAN is typically 25 to 35% too narrow, by our tests."], "caution": "Some of these results are doubtful; see the notes after them.", "structure": {"origin_choice": 2, "cell": {"a": 4.124, "c": 6.98}, "sites": [["Sr", "2c", 0.25, 0.25, 0.2002], ["Cl", "2c", 0.25, 0.25, 0.6453], ["F", "2a", 0.75, 0.25, 0]], "relaxed_in": "r²SCAN", "starting_structure": "a measured one from the Crystallography Open Database"}, "values": {"host_band_gap_eV": 7.37, "stable_charges": [1, 0], "further_charges_may_be_stable": true, "transition_levels": [{"charges": "+1/0", "above_valence_band_eV": null, "below_conduction_band_eV": null}]}, "ground_state": {"method": "r²SCAN", "program": "our DFT code", "energy_above_hull_meV_per_atom": 0, "magnetic_order": "none"}, "notes_on_the_results": {"notes": ["VASP then ran HSE06 on two of the defect's structures and on the perfect cell, with the atoms held. Those are the states that were stable in r²SCAN or might become so, and the hybrid hasn't tested any other charge. The valence-band top is the perfect cell's highest level, moved by r²SCAN's step from its k-point to the true top, and the gap of 7.4 eV is HSE06's by our DFT code.", "As the Fermi level rises through the gap, the defect's charge goes from +1 to 0. (+1/0) isn't settled: at a charge of 0, the study in r²SCAN, with self-interaction taken out, traps its electron, and the hybrid binds it less than that study does, and by under 0.6 eV if at all, on a structure from that study. It isn't known whether the defect can turn negative.", "Counting from the valence-band top, the study from r²SCAN's energies, in the same gap, has (+1/0) at 6.00 eV. That study's energy at a charge of 0 isn't plain r²SCAN's, whose self-interaction tends to spread a carrier. The trapped electron's energy is taken from its orbital, as calculated in the same structure without that carrier. Not all of that study's levels are settled.", "At a charge of +1, it has 4 F at 2.27 Å and 5 Cl at 3.00 to 3.07 Å, where Sr had 4 F at 2.49 Å and 5 Cl at 3.11 Å.", "With self-interaction taken out, the study in r²SCAN traps an electron 1.36 eV from the conduction-band bottom, at a charge of 0. Methods can differ by half an eV or more on such a carrier, even on one structure.", "These further numbers aren't settled. A state at a charge of 0 isn't counted, since a carrier is bound less than in r²SCAN with its self-interaction taken out. If it is counted, then by HSE06's own states, at +1 and 0, (+1/0) lies 0.52 eV below the conduction-band bottom.", "No starting structure put a second electron into the first one's distortion, so a state with two may lie lower than any here, which would deepen its level or add one.", "HSE06 often makes so wide a gap too narrow, by a few tenths of an eV or, in the widest, by over 2 eV, so levels may lie further from one edge or both than is given, and one just inside the true gap may be missed."]}, "run_times": {"this_property": ["Our DFT code, r²SCAN single point (6 atoms, 72 k-points): 8 s on 4 vCPUs (Intel Xeon).", "Our DFT code, HSE06 single point (6 atoms, 75 k-points): 8 s on 16 vCPUs (Intel Xeon).", "Our DFT code, r²SCAN single point with band energies (6 atoms, 245 k-points, bands at 4 k-points): 9 s on 4 vCPUs (Intel Xeon).", "Our DFT code, r²SCAN DFPT Γ-point phonons, permittivity and Born charges with their ground state (6 atoms, 72 k-points, further k-points of its own for the field's response): 15 s on 4 vCPUs (AMD EPYC).", "pydefect, finite-size charge corrections, 17 runs: 2 to 4 s each on 4 vCPUs (AMD EPYC), summing to 44 s.", "Its runs, timed or not, include those on the perfect crystal, and the semilocal search for the defect's structures."]}}